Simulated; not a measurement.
{"formula": "Ca2AgTaO6", "space_group": "P2_1/m", "property": "effective masses", "method": {"name": "r²SCAN without spin–orbit coupling or phonons, as the bare bands' conductivity masses, averaged over each edge's carriers at 300 K", "program": "The DFT code and BoltzTraP2 26.3.1", "known_error": "We have no test on the edges of a gap that may lie between d levels, whose masses depend strongly on the functional."}, "notes": ["A carrier's mass is the harmonic mean over directions.", "The distance to the next band is the least at one k-point, among the states within 0.1 eV of the edge.", "Coordinates of k are in the reciprocal axes of the conventional cell.", "The remaining notes are on the crystal's structure and ground state.", "In our tests on oxides and fluorides of Cu or Ag that is beyond divalent, the gap in r²SCAN was typically 45 to 65% narrower than HSE06's, which may itself be too wide."], "caution": "Some of these results are doubtful; see the notes after them.", "values": {"electron_mass_mₑ": 1.7, "electron_masses_by_direction_mₑ": {"along b": 1.0, "at 6° from [101]": 1.5, "at 5° from [10−1]": 5.3}, "electron_density_of_states_mass_mₑ": 1.9, "effective_density_of_conduction_states_at_300_K_per_cm3": 6.5e+19, "conduction_bottom_at": "Γ", "distance_to_the_next_conduction_band_eV": 1.02, "hole_mass_mₑ": 1.6, "hole_masses_by_direction_mₑ": {"along [10−1]": 0.64, "along [101]": 3.6, "along b": 17}, "hole_density_of_states_mass_mₑ": 3.9, "effective_density_of_valence_states_at_300_K_per_cm3": 1.9e+20, "valence_top_at": "zone-boundary point k = (0.5, 0, 0)", "distance_to_the_next_valence_band_eV": 0.0}, "structure": {"cell": {"a": 5.888, "b": 7.519, "c": 5.969, "beta": 102.72}, "sites": [["Ag", "2a", 0, 0, 0], ["Ca", "2e", 0.035, 0.25, 0.5519], ["Ca", "2e", 0.5262, 0.25, 0.0693], ["Ta", "2d", 0.5, 0, 0.5], ["O", "2e", 0.1097, 0.25, 0.9444], ["O", "2e", 0.3954, 0.25, 0.4539], ["O", "4f", 0.2343, 0.5498, 0.6338], ["O", "4f", 0.3291, 0.5455, 0.1725]], "relaxed_in": "r²SCAN", "starting_structure": "a calculated one from the Materials Project"}, "ground_state": {"method": "r²SCAN", "program": "dft", "energy_above_hull_meV_per_atom": 63, "magnetic_order": "none"}, "notes_on_the_results": {"notes": ["The gap of these bands, 0.83 eV, is well under HSE06's with spin–orbit coupling, 1.67, so their edges may be other states than the real ones, or have other shapes."]}, "run_times": {"this_property": ["r²SCAN single point with band energies, 5 runs (20 atoms, 84 k-points): from 9 s (bands at 63 k-points) to 34 s (bands at 320 k-points) on 16 vCPUs (AMD EPYC), summing to 2.0 min.", "BoltzTraP2, band interpolation and Boltzmann transport (20 atoms, 7 bands, 578 irreducible k-points): 6 s on 4 vCPUs (Intel Xeon).", "Together these used 32 vCPU-minutes."]}}